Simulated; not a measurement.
{"series": "A molecule breaks one of a surface atom's bonds (the etchant: F₂; the proton's relay: none; the surface: Si(100)-(2×1), with one H on each dimer atom; the site: 1; the bond: to *Si (a back bond); the atom's end groups: H; the atom's bonds to the solid: 3)", "what_changes": "the reacting element", "about": "These values are gathered from the members' own records, and the series may have further members that aren't given here. A pair of members is compared in the methods that have both. The methods disagree on it if two put it in opposite orders, each by more than any stated margin, and it's otherwise too close to tell if one is within that margin. Signs are counted likewise. A percentage is null where the mean size is within the margin. Agreement between methods doesn't show that they're right.", "quantities": [{"quantity": "the reaction energy, in eV", "methods_and_checks": ["Plane-wave PAW DFT on slabs in the DFT code, with no zero-point terms. A learned potential proposed the structures, r²SCAN+rVV10 converged them, and any other method is a single point on those. Where 17 saddles from the same search were set against experiments, mostly for small molecules on silicon and metals, r²SCAN+rVV10's energy from the gas was off by 0.38 eV on average (70% of their mean size), and too low in 16. Against seven measured activation energies of eliminations from silanes, halodisilanes and germanes in the gas, r²SCAN+rVV10 with zero-point terms was off by 0.18 eV on average (8%), and missed our mark on the changes between like reactions (0.28 eV off, or about 100% of their mean size). On those molecules ωB97M-V (7%) and CCSD(T) (5%) met our marks. The highest step of one atom's removal didn't predict the measured activation energies of eight whole etches of Si and SiO₂, and missed our mark. Three of those, all by halogens or their atoms, had a stage for which no path to a stable product was found, and the other five were off by 0.8 eV on average (about 80%). RPBE has no dispersion term, so can put a state that dispersion binds, as it does a large adsorbed molecule, far too high. The methods' agreement is therefore also counted without it."], "members": [{"member": "Ge", "note": "Its own record lists a doubt. A search for the etchant's first reaction there has a record of its own. It's to the lowest product found. The first search's product gives -6.07 eV in r²SCAN+rVV10. ", "r²SCAN+rVV10": -6.29, "HSE06-D3(BJ)": -6.03, "rev-vdW-DF2": -6.0, "RPBE": -5.41, "ωB97M-V": -6.37}, {"member": "Si", "note": "Its own record lists a doubt. A search for the etchant's first reaction there has a record of its own. It's to the lowest product found. The first search's product gives -6.92 eV in r²SCAN+rVV10.", "r²SCAN+rVV10": -7.0, "HSE06-D3(BJ)": -6.75, "rev-vdW-DF2": -6.66, "RPBE": -6.03, "ωB97M-V": -7.14}], "agreement": {"margin": 0.03, "all methods but RPBE": {"on_each_member's_sign": {"agree": 2, "disagree": 0}, "on_each_pair's_order": {"agree": 1, "disagree": 0}}, "all methods": {"on_each_member's_sign": {"agree": 2, "disagree": 0}, "on_each_pair's_order": {"agree": 1, "disagree": 0}}, "HSE06-D3(BJ) against r²SCAN+rVV10": {"on_each_member's_sign": {"agree": 2, "disagree": 0}, "on_each_pair's_order": {"agree": 1, "disagree": 0}, "mean_difference": 0.255, "mean_absolute_difference_as_percent_of_the_mean_size": 3.8, "mean_absolute_difference_in_changes_between_members_as_percent_of_their_mean_size": 1.4}, "rev-vdW-DF2 against r²SCAN+rVV10": {"on_each_member's_sign": {"agree": 2, "disagree": 0}, "on_each_pair's_order": {"agree": 1, "disagree": 0}, "mean_difference": 0.315, "mean_absolute_difference_as_percent_of_the_mean_size": 4.7, "mean_absolute_difference_in_changes_between_members_as_percent_of_their_mean_size": 7.0}, "ωB97M-V against r²SCAN+rVV10": {"on_each_member's_sign": {"agree": 2, "disagree": 0}, "on_each_pair's_order": {"agree": 1, "disagree": 0}, "mean_difference": -0.11, "mean_absolute_difference_as_percent_of_the_mean_size": 1.7, "mean_absolute_difference_in_changes_between_members_as_percent_of_their_mean_size": 8.5}, "RPBE against r²SCAN+rVV10": {"on_each_member's_sign": {"agree": 2, "disagree": 0}, "on_each_pair's_order": {"agree": 1, "disagree": 0}, "mean_difference": 0.925, "mean_absolute_difference_as_percent_of_the_mean_size": 13.9, "mean_absolute_difference_in_changes_between_members_as_percent_of_their_mean_size": 12.7}}}]}